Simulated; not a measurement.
{"fragment": "CH2CH", "formula": "C2H3", "face": "W(110)", "about": "Part of a network of reactions for the thermal atomic layer deposition of W on itself. The slab was cut from the crystal at rev-vdW-DF2's lattice (a = 3.172 Å), and is 6.7 Å thick, with its lowest 50% of atoms held. In rev-vdW-DF2's tests of this slab with Cl, CO and an adatom, a finer k-mesh than the energies' moved an energy of adsorption by up to 0.04 eV (2.1%), a wider cell (where the site was the same) by 0.010 eV (0.5%), and more held layers by 0.02 eV (0.8%), where the percentages are of those energies' mean size.", "method": "Plane-wave PAW DFT. rev-vdW-DF2 made the structures and vibrations, from starts that learned potentials proposed, and r²SCAN+rVV10, optB88-vdW and RPBE are single points on those structures. optB88-vdW is close kin to rev-vdW-DF2, so their agreement shows little, and RPBE has no dispersion, so it binds large fragments too weakly. A star marks what is adsorbed. Each fragment is alone in its cell on a clean face, where a film that grows is crowded and rough. Energies are electronic, with no zero-point energy unless they say so. The slab is W64, with its lowest 32 atoms held, in a cell of 1.14 nm² by 22.5 Å, with a dipole correction. Its k-mesh is 3×3 for structures and 3×3 for energies, which are extrapolated from a Gaussian smearing of 0.2 eV. Each energy had a search for lower electronic states. rev-vdW-DF2's also tested for a magnet, and the other methods have spin only where it found one. Free molecules and solids were relaxed in rev-vdW-DF2 too, in cells and meshes of their own, and each method has one cutoff for them and the slab. Atoms count as bonded within 1.22 times the sum of their covalent radii plus 0.1 Å, and hollows of different stacking aren't told apart. Wavenumbers are with the slab held still, so by the reduced mass the stretch of a bond to one of its atoms is too low, by up to about half where that atom is much the lighter.", "search": "The learned potential PET-MAD relaxed 40 starts, which were made by docking it at random sites. It then tried 16 changes to the lowest. Another learned potential relaxed 96 more starts. DFT relaxed 3 of the proposed structures.", "known_errors": ["Against 9 binding energies of H, O and small molecules on Ru, Rh and Ir, derived from measurements, the mean absolute error was 0.33 eV (29% of the mean size) in rev-vdW-DF2, 0.49 (43%) in r²SCAN+rVV10, 0.33 (29%) in optB88-vdW and 0.29 (25%) in RPBE. In rev-vdW-DF2, all of them were too strong. RPBE's error is mostly that of NH₃ and two alkanes, which it binds too weakly or not at all. In rev-vdW-DF2, 7 differences between them of over 0.2 eV (0.61 on average) were 25% off, and 100% had the right sign. So rev-vdW-DF2 missed our pass mark (0.2 eV and 25%, with differences under 50% off and 85% right in sign). Trends between faces are barely tested. No measured case had a halogen, a precursor or a large ligand, or was on Mo or a compound.", "A random 75 early fragments were searched again, about three times as hard and from another seed. In rev-vdW-DF2 that found a state over 0.1 eV lower (3% of a mean formation energy) in 6 of them, by at most 0.8 eV. The larger ones among them had had about 50 to 65 starts on PET-MAD, where later ones have 112."], "first_starts_that_became_something_else_on_PET-MAD": {"C2H2* + H*": 5}, "formation_energy_eV": {"reaction": "2 CH4(g) → CH2CH* + 2.5 H2(g)", "rev-vdW-DF2": 0.56, "r²SCAN+rVV10": 0.53, "optB88-vdW": 0.69, "RPBE": 1.38, "range": "0.85 eV, 108% of their mean size (0.16 eV without RPBE)", "signs": "agree"}, "in_rev-vdW-DF2": {"bonded": "C to 3 W; C to 2 W; H to 1 W", "bonds_to_the_slab_Å": {"C1–W(s)": [2.2, 2.25, 2.31], "C3–W(s)": [2.2, 2.4], "H4–W(s)": [2.06]}, "own_bonds_Å": {"C1–H2": 1.11, "C1–C3": 1.49, "C3–H4": 1.16, "C3–H5": 1.1}, "bader_charge_e": -1.07, "bader_charges_e": {"C1": -0.75, "H2": 0.05, "C3": -0.4, "H4": -0.03, "H5": 0.06}, "work_function_eV": {"clean": 5.02, "with_it": 4.69}, "d_band_centre_of_the_bonded_atoms_when_clean_eV": 0.0, "largest_move_of_a_slab_atom_Å": 0.09, "wavenumbers_cm-1": "233 275 309 432 451 579 677 866 945 1011 1112 1390 2381 2849 2950", "poses_and_their_eV_above_it_on_the_structures_mesh": [["C to 3 W; C to 2 W; H to 1 W", 0.0], ["C to 3 W; H to 1 W; C to 1 W", 0.38], ["C to 2 W (×2); H to 1 W", 0.45]], "structure_Å": "C1 0.00 0.00 1.51; H2 -0.60 0.46 2.32; C3 1.44 -0.24 1.83; H4 1.73 -1.34 2.00; H5 1.87 0.28 2.70; W(s) -0.46 -1.57 0.03; W(s) -1.31 1.07 0.03; W(s) 1.45 1.06 0.05; W(s) 2.40 -1.54 0.06"}, "run_times": ["a search for a fragment's poses with the learned potential PET-MAD (69 atoms): 95 s on 16 vCPUs (Intel Xeon).", "relaxations with a learned potential, and not DFT (69 atoms): 5 s on one shared H100.", "rev-vdW-DF2 relaxation of a slab, 4 runs (64 to 69 atoms): 78 to 180 s each on 16 vCPUs (AMD EPYC, Intel Xeon).", "rev-vdW-DF2 single point on a slab, with a search for lower electronic states, 3 runs (64 to 69 atoms): 35 to 534 s each on 16 vCPUs (AMD EPYC, Intel Xeon).", "r²SCAN+rVV10 single point on a slab, with a search for lower electronic states, 2 runs (64 to 69 atoms): 135 to 196 s each on 16 vCPUs (AMD EPYC, Intel Xeon).", "optB88-vdW single point on a slab, with a search for lower electronic states, 2 runs (64 to 69 atoms): 57 to 75 s each on 16 vCPUs (AMD EPYC).", "RPBE single point on a slab, with a search for lower electronic states, 2 runs (64 to 69 atoms): 36 to 45 s each on 16 vCPUs (AMD EPYC).", "rev-vdW-DF2 force constants of an adsorbate by finite differences in the DFT code (69 atoms): 778 s on 16 vCPUs (AMD EPYC)."]}